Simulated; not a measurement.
{"formula": "C2H7GdO8S", "space_group": "P-1", "property": "magnetocrystalline anisotropy and orbital moments", "method": {"name": "r²SCAN with spin–orbit coupling, in the projected form, by second variation, and then self-consistently", "program": "dft", "known_error": "On insulators of Gd and Eu in our tests, the results that passed our checks missed the measured anisotropy by up to 0.4 meV for each such atom. r²SCAN has no unique form for spins that can tilt. On 60 random magnets with small cells, in the DFT code but with older PAW data and coarser k-meshes, the spin–orbit part in its multicollinear form, which we trust less, differed from the projected form's by a median of 21%, and had the other sign for 6."}, "notes": ["These values belong to the calculated collinear order, which may well not be the real one, and another order would have others.", "A half-filled f shell has next to no orbital moment, so its own anisotropy is small. In our tests on gadolinium and on compounds of it and of europium, the results that passed our checks missed the measured anisotropy by up to 0.4 meV for each such atom in insulators, in r²SCAN, and by up to 1.8 in metals, in PBEsol.", "The anisotropy is for 0 K, and includes the dipolar energy. We haven't tested the orbital moments against measurements.", "The remaining notes are on the crystal's structure and ground state.", "The gap in r²SCAN+rVV10 is typically 20 to 30% too narrow, by our tests.", "r²SCAN+rVV10 can choose the wrong magnetic order, or give one to a crystal that really has none."], "caution": "Some of these results are doubtful; see the notes after them.", "values": {"anisotropy_constant_MJ_per_m3": 0.047, "anisotropy_energy_meV_per_magnetic_atom": 0.051, "easy_axis": "[−0.18 1 0.10]", "hard_axis": "[1 0.36 −0.34]", "direction_is_clear_of_the_known_error": false, "spin_magnetisation_T": 0.47, "orbital_moments_μB": {"spins along [−0.18 1 0.10]": {"Gd": 0.014}, "spins along [0.66 0.60 1]": {"Gd": 0.014}}}, "structure": {"cell": {"a": 6.693, "b": 6.812, "c": 8.557, "alpha": 111.68, "beta": 89.84, "gamma": 107.18}, "sites": [["Gd", "2i", 0.1185, 0.3524, 0.1323], ["H", "2i", 0.0724, 0.9794, 0.7109], ["H", "2i", 0.1155, 0.2038, 0.4268], ["H", "2i", 0.1759, 0.6812, 0.5069], ["H", "2i", 0.4036, 0.6842, 0.4486], ["H", "2i", 0.485, 0.1864, 0.2804], ["H", "2i", 0.4139, 1.0285, 0.8381], ["H", "2i", 0.4531, 0.9486, 0.3354], ["C", "2i", 0.2614, 0.8852, 0.1147], ["C", "2i", 0.4574, 0.0085, 0.2336], ["O", "2i", 0.0032, 0.1811, 0.3411], ["O", "2i", 0.1624, 0.5278, 0.7368], ["O", "2i", 0.1722, 0.6804, 0.0809], ["O", "2i", 0.1811, 0.9801, 0.0401], ["O", "2i", 0.21, 0.2594, 0.8457], ["O", "2i", 0.2524, 0.6254, 0.4119], ["O", "2i", 0.3166, 0.2498, 0.5743], ["O", "2i", 0.4885, 0.4487, 0.1681], ["S", "2i", 0.3005, 0.3986, 0.7473]], "relaxed_in": "r²SCAN+rVV10", "starting_structure": "a measured one from the Crystallography Open Database"}, "ground_state": {"method": "r²SCAN+rVV10", "program": "dft", "energy_above_hull_meV_per_atom": 31, "magnetic_order": "ferromagnetic", "kind_of_order_is_decided_in_this_method": false}, "notes_on_the_results": {"notes": ["Spin–orbit coupling is added to the collinear state by second variation, and then self-consistently. In r²SCAN the spin moments within atomic spheres are Gd 6.89 μB. Without spin–orbit coupling, and on a rough k-mesh, the gap is about 4.7 eV. With the coupling, the narrowest in the self-consistent runs is 4.53 eV.", "The easiest direction comes out as [−0.18 1 0.10]. Spins along [0.66 0.60 1] cost 0.051 meV per magnetic atom more, and along [1 0.36 −0.34], the hardest, 0.082. The barrier between the first two is K = 0.047 MJ/m³. K is less than semilocal functionals can miss by for half-filled f shells, so which direction is easier isn't settled.", "In meV per magnetic atom, the energy along [0.66 0.60 1] less that along [−0.18 1 0.10] is made of +0.0176 from spin–orbit coupling in second variation, −0.0007 from making it self-consistent and +0.0338 from the dipolar fields between the atoms (without a sample's shape). Half the change in each element's spin–orbit energy is Gd +0.0114, H +0.0000, C +0.0002, O +0.0020, S +0.0002. That splits what two elements cause together equally between them, and would add up to the first part if second order were exact.", "Orbital moments are means over a site's atoms, projected on orthogonalised (Löwdin) atomic orbitals, in second variation, and positive where parallel to the atom's spin.", "The anisotropy field 2|K|/M would be 0.250 T and the hardness 0.51, but no field, magnetic hardness or energy product is given as a value, since K's sign isn't settled.", "The dipolar part is summed over the spin density of the run without spin–orbit coupling. It leaves out each atom's field on itself, taking an atom to be all the points that lie nearest to it. With touching spheres as the atoms, it would be +0.0339 meV per magnetic atom, in place of +0.0338.", "In its projected form, r²SCAN sees the spin density only along the direction that is being tested, so a tilt of the spins away from that direction has no exchange field.", "The finest k-mesh has 288 points, with a smearing of 0.05 eV. The directions are compared by their free energies at that smearing. The PAW data and the cutoff, of 594 eV, are the defaults of the DFT code.", "The remaining notes are on the crystal's structure and ground state.", "The magnetic order is undecided, since the lowest states are too close to rank with confidence."]}, "run_times": {"this_property": ["r²SCAN single point (38 atoms, 36 k-points, spin-polarised): 14 s on 16 vCPUs (Intel Xeon).", "NumPy and SciPy, dipolar sum over the spin density: 14 s on 16 vCPUs (Intel Xeon).", "r²SCAN single point with force-theorem magnetic anisotropy, continued from the converged state (38 atoms, 36 k-points, 288-point k-mesh for the non-self-consistent bands, spin-polarised): 2.2 min on 16 vCPUs (Intel Xeon).", "r²SCAN+SOC single point, 6 runs (38 atoms, 288 k-points, non-collinear): 4.0 to 4.7 min each on 16 vCPUs (Intel Xeon), summing to 27 min.", "Together these used 7.8 vCPU-hours."]}}